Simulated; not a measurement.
{"formula": "WO(P2O7)", "space_group": "C2/m", "property": "vacancy", "of": {"defect": "W vacancy", "charge": 0}, "method": {"name": "r²SCAN+rVV10 supercell, relaxed in a fixed cell", "program": "dft", "known_error": "In 25 pure metals the vacancy's energy was 0.3 eV from the measured one on average and up to 1.1 eV off, and five vacancies other than O's in compounds with a gap were 0.2 to 1.1 eV too low; no alloy or metallic compound was checked, and of magnetic compounds only two oxides, whose O vacancies were 0.3 and 0.9 eV too high."}, "notes": ["Only the neutral defect was calculated, though in a crystal with a gap a charged one may cost less.", "The values leave out spin–orbit coupling.", "The remaining notes are on the crystal's structure and ground state.", "The gap in r²SCAN+rVV10 is typically 20 to 30% too narrow, by our tests."], "values": {"formation_energy_with_its_atom_put_in_its_element_eV": null, "element_as": null, "change_of_net_moment_muB": null}, "structure": {"cell": {"a": 15.392, "b": 5.148, "c": 6.901, "beta": 102.55}, "sites": [["W", "4i", 0.0996, 0, 0.2943], ["P", "4i", 0.3365, 0, 0.9531], ["P", "4i", 0.3406, 0, 0.3866], ["O", "4i", 0.0126, 0, 0.7554], ["O", "4i", 0.2424, 0, 0.3611], ["O", "4i", 0.24, 0, 0.8814], ["O", "4i", 0.3733, 0, 0.1872], ["O", "8j", 0.112, 0.2648, 0.1089], ["O", "8j", 0.1142, 0.2621, 0.5012]], "relaxed_in": "r²SCAN+rVV10", "starting_structure": "a calculated one from the Materials Project"}, "ground_state": {"method": "r²SCAN+rVV10", "program": "dft", "energy_above_hull_meV_per_atom": 0, "magnetic_order": "none"}, "notes_on_the_results": {"notes": ["Its energy isn't settled. Of the 88 atoms over 5.1 Å away, it moves 1 by more than the 0.5 Å that is allowed. The largest such move is O's 0.52 Å, so the supercell may be too small for it, or the crystal unstable. With the atom put back, the supercell doesn't return to the crystal's state, but stays 1.38 eV above it. In a supercell of 132 atoms that repeats every 12.0 Å, the calculation gave 14.28 eV for the vacancy, against bcc W (space group Im-3m). Relaxed again without the vacancy, the supercell stays 1.38 eV above the undistorted crystal, so the vacancy is set against the undistorted one, with only 0.05 eV taken off for that. A lone vacancy's energy in this crystal may be very different, so nothing here counts as a value. A learned potential (PET-OMat) gave DFT its first guess. Ten further starting structures for DFT had a new bond or two between the vacancy's anions, or one anion moved into the empty site. Those gave no clearly lower form."]}, "run_times": {"this_property": ["The learned potential PET-OMat, relaxations of a supercell with a vacancy (131 atoms, 1 defect position): 6.2 min on 16 vCPUs (Intel Xeon).", "r²SCAN+rVV10 relaxation in a fixed cell, 19 runs (4 k-points): from 44 s (132 atoms, 9 steps) to 3.5 min (131 atoms, spin-polarised, 23 steps) on 16 vCPUs, summing to 37 min.", "r²SCAN+rVV10 single point, 29 runs: from 6 s (22 atoms, 72 k-points) to 2.0 min (131 atoms, 4 k-points, spin-polarised) on 16 vCPUs, summing to 25 min.", "r²SCAN+rVV10 single point (22 atoms, 24 k-points): 11 s on 4 vCPUs (Intel Xeon).", "Together these used 18 vCPU-hours.", "Its runs, timed or not, include those on the perfect crystal, but not any shared ones behind its element's energy."]}}